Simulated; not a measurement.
{"formula": "CaAg2SiSe4", "space_group": "I222", "property": "point defect", "of": {"defect": "Si vacancy"}, "method": {"name": "r²SCAN+rVV10 supercell at one k-point, searched from several starting structures in PBEsol, corrected for its size, and set against HSE06's band edges", "program": "VASP 6.6.1, with our DFT code for the band edges and the permittivity, and pydefect 0.10.1 for the correction"}, "notes": ["Charges from +2 to −4 were calculated, in a supercell of 48 atoms whose images lie 10.4 Å apart. There, at one mean-value k-point, away from Γ, VASP relaxed 34 defect structures with PBEsol, and then, with r²SCAN+rVV10, the best at each charge that the defect held. A relaxation stops, often at its first step in the second functional, once it is predicted to gain under 4 meV more in the first or 8 meV in the second, and that gain is counted. One that runs out of steps may have up to 50 meV left. The size correction (after Kumagai and Oba) uses a static permittivity of 11.0 to 18.7 by axis.", "The remaining notes are on the crystal's structure and ground state.", "r²SCAN+rVV10 puts Cu's and Ag's filled d levels too high, so such a compound's gap is typically 0.6 to 1.1 eV too narrow, and can close."], "caution": "Some of these results are doubtful; see the notes after them.", "values": {"stable_charges": null, "transition_levels": null, "formation_energy_with_fermi_level_at_valence_band_top_eV": null, "formation_energy_with_fermi_level_in_mid_gap_eV": null}, "structure": {"cell": {"a": 7.099, "b": 7.331, "c": 7.322}, "sites": [["Ag", "4g", 0, 0.2983, 0], ["Ca", "2b", 0.5, 0, 0], ["Si", "2c", 0, 0, 0.5], ["Se", "8k", 0.1851, 0.1773, 0.318]], "relaxed_in": "r²SCAN+rVV10", "starting_structure": "a calculated one, made by putting other elements into a structure from the Materials Project or the Crystallography Open Database and relaxing it with the learned potential PET-OMat"}, "ground_state": {"method": "r²SCAN+rVV10", "program": "our DFT code", "energy_above_hull_meV_per_atom": 42, "magnetic_order": "none"}, "notes_on_the_results": {"notes": ["The band edges are HSE06's, by our DFT code, 0.8 eV apart. Aligned by the mean electrostatic potential, HSE06's valence-band top lies 0.30 eV below r²SCAN+rVV10's, and its conduction-band bottom 0.18 eV above r²SCAN+rVV10's, whose gap is 0.32 eV with the supercell's settings. Unless it is said below, a deep level stays put while those edges move, so its depth changes by that edge's shift.", "The defect's levels aren't settled, since at a charge of −3 and −4 the whole cell rearranged. Started from the same rearrangement, the perfect supercell gains nothing that matters in PBEsol, so the rearrangement is the defect's own, and reaches too far for this cell.", "The study goes on without counting those runs of the defect, so none of the numbers below is settled. That leaves no calculated state at a charge of −3 and −4, though one there may be stable. It may lie far lower, so any formation energy below may be far too high, and any charge beyond those that were calculated is a guess. As the Fermi level rises through the gap, the defect's charge goes from 0 to −1, then −2. (0/−1) is shallow: no deeper state of its hole was found, and a hydrogen-like model with a calculated band mass of 0.32 free-electron masses binds it by roughly 0.02 eV. (−1/−2) is shallow: no deeper state of its hole was found, and a hydrogen-like model with a calculated band mass of 0.32 free-electron masses binds it by roughly 0.079 eV.", "At a charge of −2, its 4 nearest Se (at first 2.28 Å away) move by up to 0.2 Å outwards and 0.4 Å inwards, and two Se have formed a bond of 2.44 Å.", "Formation energy, not settled: 0.25 eV with the Fermi level in mid-gap (0.95 eV at the valence-band top and −0.56 eV at the conduction-band bottom), under the conditions of growth that favour the defect most, with a chemical potential, counted from the element at 0 K, of −1.49 eV for Si, in equilibrium with solid SiSe₂ (structure by analogy), solid Ag₈SiSe₆ from Alexandria and solid AgSe₂ (structure by analogy). Under the conditions that favour it least, it costs 0.94 eV more. Where the energy is below zero, the defect would form until it had moved the Fermi level. These energies put the crystal 42 meV per atom above its competing phases of other formulas, so it is taken as level with them, which narrows the chemical potentials' range or fixes them.", "At a charge of −2, −3 and −4 at least one starting structure didn't settle, or rearranged the whole cell, and is left out. At a charge of −2 or above, the vacancy's holes can bond the anions around it in many ways. So further starting structures brought those anions together, or moved one towards the empty site. The most promising new structures, if any, were also relaxed in r²SCAN+rVV10, and count where it finds them clearly lower. A still lower one isn't ruled out.", "These further numbers aren't settled. States at a charge of −3 and −4 aren't counted, since the whole cell rearranged. If they are counted, then by r²SCAN+rVV10's own states, at +2, +1, 0, −1, −2, −3 and −4, (−2/−4) lies 0.30 eV above the valence-band top, and the uncounted state at a charge of −3 misses being stable by 0.35 eV. A carrier in a wide orbital is counted from its band edge there, and moves with it from r²SCAN to HSE06. The energy of so spread a hole depends on the cell. At its one k-point, the perfect crystal's highest filled level lies 0.74 eV below the valence-band top. The formation energy in mid-gap is then 0.05 eV, under the conditions of growth that favour the defect most."], "on_the_method": {"known_error": "This sort of defect wasn't checked systematically, but donors' levels deeper than 0.1 eV were 0.4 eV from measured ones on average, and anion vacancies' 0.6 eV; formation energies were 0.5 eV off for Schottky and Frenkel pairs, nearly all in halides, and a like calculation of neutral oxygen vacancies was 0.8 eV off."}}, "run_times": {"this_property": ["Our DFT code, r²SCAN single point, 2 runs (8 atoms): 9 s (4×4×4 k-mesh) and 13 s (192 k-points) on 4 vCPUs (AMD EPYC).", "Our DFT code, r²SCAN single point with band energies, 2 runs (8 atoms, 108 k-points): 13 s (bands at 8 k-points) and 32 s (bands at 102 k-points) on 4 vCPUs (AMD EPYC).", "Our DFT code, HSE06 single point, 2 runs (8 atoms, 96 k-points): 8.1 to 8.9 min each on 16 vCPUs.", "Our DFT code, r²SCAN single point with band energies (8 atoms, 108 k-points, bands at 4 k-points): 13 s on 4 vCPUs (AMD EPYC).", "Our DFT code, r²SCAN DFPT Γ-point phonons, permittivity and Born charges with their ground state (8 atoms, 108 k-points, 500-point k-mesh for the density and further k-points of its own for the field's response): 3.3 min on 4 vCPUs (AMD EPYC 9R45).", "pydefect, finite-size charge corrections, 33 runs: 2 to 4 s each on 4 vCPUs, summing to 91 s.", "Its runs, timed or not, include those on the perfect crystal, and any on an element, but not those behind its hull of competing phases."]}}